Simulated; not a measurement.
{"formula": "Zr6AuSb2", "space_group": "P-62m", "property": "Mössbauer parameters", "of": {"nucleus": "121Sb"}, "method": {"name": "r²SCAN", "program": "dft", "known_error": "In our tests its isomer shifts missed 16 measured ones by 0.5 mm/s on average, and its quadrupole couplings missed 83 measured ones of various elements, three of them Sb's, by 10% in the median."}, "notes": ["The parameters are for atoms at rest. Velocities are for the γ ray of 37.13 keV. The coupling is eQVzz, for the ground level's tabulated quadrupole moment Q of −543 mb (Stone, IAEA, INDC(NDS)-0833, 2021).", "The isomer shift is against InSb, from the density at the nucleus by a straight line that is fitted to the measured shifts of 16 sites. In our tests that line put InSb itself at +0.47 mm/s, and not at zero. How well it ranks similar crystals hasn't been tested.", "Spin–orbit coupling is left out, which can move the gradients at and beside Au and Sb. In our tests it moved some heavy elements' by next to nothing, and Bi's in Bi₂Se₃ by over half."], "values": {"sites": {"Sb": {"isomer_shift_mm_per_s": 2.18, "quadrupole_coupling_mm_per_s": -1.48, "Vzz_1e21_V_per_m2": 3.38, "asymmetry": 0, "Vzz_axis": "along c"}}}, "structure": {"cell": {"a": 7.812, "c": 3.8}, "sites": [["Zr", "3f", 0.407, 0, 0], ["Zr", "3g", 0.7464, 0, 0.5], ["Au", "1a", 0, 0, 0], ["Sb", "2d", "1/3", "2/3", 0.5]], "relaxed_in": "r²SCAN", "starting_structure": "a calculated one from the Alexandria database"}, "ground_state": {"method": "r²SCAN", "program": "dft", "energy_above_hull_meV_per_atom": 0, "magnetic_order": "none"}, "notes_on_the_results": {"notes": ["By Löwdin's projections, Sb's valence shell holds 1.48 s and 3.76 p electrons, of which the p orbital along the axis of Vzz holds 1.23 electrons, and the two across it 1.27 each on average. These counts move charge from anions to cations, so they compare only between sites with like neighbours, and to about 0.03 electron. In our tests an imbalance of under 0.2 electron followed the gradient poorly. In a few test crystals an s electron was worth about −19 mm/s of shift, and a p electron +1."]}, "run_times": {"this_property": ["r²SCAN single point with electric field gradients (9 atoms, 2,662 k-points): 22 s on 16 vCPUs (AMD EPYC).", "r²SCAN single point with electric field gradients (9 atoms, 1,088 k-points): 47 s on 4 vCPUs (AMD EPYC).", "r²SCAN single point (9 atoms, 637 k-points): 32 s on 4 vCPUs (AMD EPYC).", "Together these used 11 vCPU-minutes."]}}